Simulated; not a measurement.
{"series": "Hf0.5Zr0.5O2 with 4 X on cation sites, 2 Ce on cation sites and 2 anion vacancies, in a cell of 32 formula units, stress-free", "what_changes": "the element X", "about": "These values are gathered from the members' own records, and the series may have further members that aren't given here. A pair of members is compared in the methods that have both. The methods disagree on it if two put it in opposite orders, each by more than any stated margin, and it's otherwise too close to tell if one is within that margin. Signs are counted likewise. A percentage is null where the mean size is within the margin. Agreement between methods doesn't show that they're right.", "quantities": [{"quantity": "the monoclinic (P2₁/c) phase's energy over the polar phase's, in meV per formula unit"}, {"quantity": "the tetragonal (P4₂/nmc) phase's energy over the polar phase's, in meV per formula unit"}, {"quantity": "the polar phase's gap, in eV", "methods_and_checks": ["DFT, from structures that the learned potential PET-MAD proposed. Each semilocal functional has its own relaxations, and any other method is a single point on those of r²SCAN+rVV10. The gap counts a defect's level. The nearest checks against measurements follow. The HSE06 gap, against a film of Hf0.5Zr0.5O2: 6% too high on 1 value (mark 10%). This met our marks."], "agreement": {"margin": 0.03, "all methods": {"on_each_pair's_order": {"agree": 4, "disagree": 0, "too_close_to_tell": 2}}, "r²SCAN against r²SCAN+rVV10": {"on_each_pair's_order": {"agree": 5, "disagree": 0, "too_close_to_tell": 1}, "mean_difference": -0.03, "mean_absolute_difference_as_percent_of_the_mean_size": 1.6}, "HSE06 against r²SCAN+rVV10": {"on_each_pair's_order": {"agree": 4, "disagree": 0, "too_close_to_tell": 2}, "mean_difference": 1.52, "mean_absolute_difference_as_percent_of_the_mean_size": 71.2}, "PBEsol against r²SCAN+rVV10": {"on_each_pair's_order": {"agree": 3, "disagree": 0}, "mean_difference": -0.233, "mean_absolute_difference_as_percent_of_the_mean_size": 11.3}, "LDA against r²SCAN+rVV10": {"on_each_pair's_order": {"agree": 1, "disagree": 0}, "mean_difference": -0.195, "mean_absolute_difference_as_percent_of_the_mean_size": 10.2}}}, {"quantity": "the barrier to uniform reversal across the cation planes, in meV per formula unit"}, {"quantity": "the barrier on the lowest free path found, in meV per formula unit"}, {"quantity": "the polarisation that reverses across the cation planes, in μC/cm²", "methods_and_checks": ["DFT, from structures that the learned potential PET-MAD proposed. Each semilocal functional has its own relaxations, and any other method is a single point on those of r²SCAN+rVV10. The nearest checks against measurements follow, for r²SCAN+rVV10. The polarisation by the tetragonal route, against spontaneous ones inferred from Y-doped HfO2 films: 12% off on 3 values (mark 20%). This met our marks. That polarisation, against √3 times the remanent one of (111) HfO2 films with Ce, Y or Zr: 2.1 times as large on 5 values (mark 20%); the changes are 46% off; 2 of 2 go the right way. This missed our marks. A remanent value counts only the part of a film that is polar and switches."], "agreement": {"margin": 0.3, "all methods": {"on_each_pair's_order": {"agree": 0, "disagree": 0, "too_close_to_tell": 1}}, "r²SCAN against r²SCAN+rVV10": {"on_each_pair's_order": {"agree": 0, "disagree": 0, "too_close_to_tell": 1}, "mean_difference": -0.25, "mean_absolute_difference_as_percent_of_the_mean_size": 0.3}}}]}